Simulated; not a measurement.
{"formula": "LiOsCl6", "space_group": "C2/m", "property": "Bader charges", "method": {"name": "r²SCAN+rVV10, with Bader's analysis of the density", "program": "our DFT code", "known_error": "In our tests on over 100 crystals, our DFT code's and VASP's mean charges of an element differed by 0.01 e in the median, and by about 0.3 e at most, in perchlorates, where our DFT code's match a calculation with all the electrons."}, "notes": ["A Bader charge is not an oxidation state: in a salt it's usually smaller, and in an alloy it also counts how the atoms share the space.", "Our own script averages the atoms' charges, and gives any maximum of the density on a bond between two like atoms of a non-metal or metalloid to those atoms.", "The values leave out spin–orbit coupling.", "The remaining notes are on the crystal's structure and ground state.", "Without a U, the gap in r²SCAN+rVV10 of a compound with moments on an open d shell can be several times too narrow.", "The magnetic orders were compared without spin–orbit coupling, which is strong on Os, and can change which is lowest.", "r²SCAN+rVV10 can choose the wrong magnetic order, or give one to a crystal that really has none."], "caution": "The crystal's structure or ground state is in some doubt; see the notes after the results.", "structure": {"cell": {"a": 6.132, "b": 10.505, "c": 6.065, "beta": 110.63}, "sites": [["Li", "2a", 0, 0, 0], ["Os", "2d", 0, 0.5, 0.5], ["Cl", "4i", 0.269, 0, 0.725], ["Cl", "8j", 0.2328, 0.3444, 0.7404]], "relaxed_in": "r²SCAN+rVV10", "starting_structure": "a calculated one from the Alexandria database"}, "values": {"mean_charges_e": {"Li": 0.91, "Os": 1.72, "Cl": -0.44}, "mean_basin_volumes_Å3": {"Li": 3.6, "Os": 12.8, "Cl": 27.7}}, "ground_state": {"method": "r²SCAN+rVV10", "program": "our DFT code", "energy_above_hull_meV_per_atom": 11, "magnetic_order": "antiferromagnetic"}, "notes_on_the_results": {"notes": ["The remaining notes are on the crystal's structure and ground state.", "In its magnetic order, a distortion strains the crystal by up to 0.2%, which is averaged out in the structure that is given."]}, "run_times": {"this_property": ["Our DFT code, r²SCAN+rVV10 single point with Bader charges (16 atoms, 108 k-points, spin-polarised): 33 s on 16 vCPUs (Intel Xeon)."]}}